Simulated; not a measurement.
{"property": "formation energy and charge levels of a defect in a 2D semiconductor or insulator", "host": "monolayer WSe₂ (2H) under 2% biaxial tension", "formula": "WSe2", "defect": "an adatom of In", "symbol": "In_ad", "series": ["Adatoms on monolayer WSe₂ under 2% biaxial tension, with what is put in changing", "In_ad in monolayer WSe₂, with the biaxial strain changing"], "method": "Plane-wave PAW DFT in our DFT code, on a free-standing monolayer that repeats only in its plane, with no symmetry and no vibrations. r²SCAN+rVV10 made 78 rough relaxations in a cell of 48 sites at one k-point, from different sites, remade bonds, random moves and net spins, and from the lowest neutral shapes among 120 relaxations in a learned potential. The search had no starts from the learned potential PET-MAD. In 3,051 other cases its starts gave a neutral form over 0.1 eV (4% of a typical gap) below the other first starts' in 1.0%, and such a form of another defect in 2.4%. That test covered only neutral states. r²SCAN+rVV10 relaxed the lowest few at each charge in the main cell of 108 sites at Γ, and HSE06, which has no dispersion here, relaxed the lowest few of those, and each charge's shape at the next. r²SCAN+rVV10 also tried HSE06's lowest. rev-vdW-DF2 relaxed only r²SCAN+rVV10's lowest, or failing that HSE06's. Each of these three functionals has its own lattice, which is strained and held. Forces were brought under 0.025 eV/Å. The charges from −2 to +2 were tried. The screened hybrid is a single point on HSE06's structure. It is r²SCAN with a share of exact exchange that follows the sheet's calculated screening, from 6% at short range to 100% at long range. Spin–orbit coupling is only in the values that name it, which are single points with any moment along the normal. Each listed charge's lowest state in the main cell was tested by our DFT code's search for lower electronic states. A charged cell is corrected to a lone defect by our own form of the dielectric-slab correction (after Komsa and others, Phys. Rev. X 4, 031044), with r²SCAN+rVV10's static polarisabilities and the far atoms' potentials.", "lab_check_and_known_error": "This kind missed its lab check for levels, sites and ionisation energies, and passed it for the type of doping. The levels were measured by tunnelling in Mo and W dichalcogenides on substrates, while these sheets are free, and are themselves uncertain by 0.1 to 0.35 eV. With spin–orbit shifts added, HSE06's one-electron levels missed 21 measured depths by 0.30 eV on average (14% of the gap, against a mark of 10%), mostly by being shallower, and ordered 87% of clearly different pairs rightly. Its charge transition levels missed 12 by 0.29 eV (15%), the screened hybrid's by 0.27 (14%), and both ordered only 55% rightly. HSE06 had the measured type of doping in 24 of 26 cases, and the site, shape or spin in 10 of 14, some of them measured on thicker crystals, and two hosts' ionisation energies missed by 3% on average. Before doubtful measurements were set aside those were 25 of 29, 10 of 15 and, for three hosts, 6%. No formation energy was checked against a measurement. In r²SCAN+rVV10, and mostly in Mo and W dichalcogenides, a cell about twice as large moved formation energies and levels by 0.02 eV on average (under 1% of the mean energy or gap), though a shallow carrier's can move by 0.2. In that functional VASP repeated 49 formation energies to 0.02 eV on average (0.7% of their mean size), and 99 levels to under 0.01 eV (0.3% of the gap). In 59 cases from across this kind, a search with three times the starts found an HSE06 state that was over 0.1 eV lower (4% of a typical gap) at 10 of 195 charges, by up to 0.85 eV, though at none in a Mo or W dichalcogenide.", "definitions": "A defect counts as named while its guests stay near their sites and no other atom leaves its own by most of a bond. Other defects of the same atoms, such as swaps, weren't searched in full. Charge transition levels are thermodynamic, between the lowest shapes and spins found at each charge, and include the weakly screened energy of charging a sheet in vacuum. Of the band gaps, only the screened hybrid's and G₀W₀'s have that energy too, so a level just beyond another method's edge (a negative depth) can be inside a free sheet's gap. The screened hybrid's depths can be a few tenths of an eV too large, as its gap is mostly wider than G₀W₀'s and lacks spin–orbit coupling. A substrate or a dielectric would narrow the gap, and make donors and acceptors shallower. A carrier spreads over the cell if its mean weight on the outer half of the atoms is over 60% of that on all. A charge that is only such a carrier isn't counted, and a method that doesn't hold a charge has no value for its levels. A defect that is positive at mid-gap acts as a donor, and one that is negative as an acceptor, while a neutral one may still be a deep trap. There two charges are given where a level lies within 0.1 eV, and a neutral defect's spread carrier counts as given up. The screening length is 2π times the in-plane polarisability. One-electron levels are Kohn–Sham eigenvalues above that method's valence band, aligned by the far atoms with no charge correction. They're among the ten bands on either side of the last filled one, less those that spread over the cell. Without spin or spin–orbit coupling each holds two electrons. HSE06's solid reservoirs have r²SCAN+rVV10's cells, which are scaled to its own minimum unless they hold layers, chains or molecules. In a limit that is rich in one of the host's elements, the monolayer sets the other's, and no further compound is considered. A method in which the monolayer is unstable against its elements has no such limits. Heights count from the bent sheet, and nearest atoms are in Å from the defect's middle, with z along the normal. Moments are Hirshfeld's. A small v is a vacancy.", "notes": ["At the charge +2, r²SCAN+rVV10 didn't hold a further hole at the defect.", "At the charge -1, r²SCAN+rVV10 didn't hold a further electron at the defect.", "At the charge -2, r²SCAN+rVV10 didn't hold a further electron at the defect."], "host_values": {"lattice_constants_Å": {"HSE06": [3.353], "r²SCAN+rVV10": [3.365], "rev-vdW-DF2": [3.37]}, "bonds_in_HSE06_Å": {"W–Se": [2.54]}, "band_gap_eV": {"HSE06": 1.79, "screened hybrid": 2.29, "r²SCAN+rVV10": 1.46, "rev-vdW-DF2": 1.37, "r²SCAN+rVV10 with spin–orbit coupling": 1.17}, "valence_band_from_the_vacuum_eV": {"HSE06": -5.56, "screened hybrid": -5.84, "r²SCAN+rVV10": -5.44, "rev-vdW-DF2": -5.41, "r²SCAN+rVV10 with spin–orbit coupling": -5.17}, "static_screening_length_in_r²SCAN+rVV10_Å": 45.5, "formation_energy_eV_per_formula_unit": {"HSE06": -1.91, "r²SCAN+rVV10": -1.59, "rev-vdW-DF2": -1.45}}, "formation_energy_when_neutral_eV": {"caution": "Some of these results are doubtful; see the notes after them.", "from solid In (I4/mmm)": {"HSE06": 1.5, "r²SCAN+rVV10": 1.44, "rev-vdW-DF2": 1.31}, "notes_on_the_results": {"caution": ["A carrier spreads over the cell, so this value depends on the cell's size. In r²SCAN+rVV10 it moves by +0.26 eV from Γ to the zone's boundary."]}}, "energy_released_as_the_free_neutral_atom_joins_the_sheet_eV": {"HSE06": 0.81, "r²SCAN+rVV10": 1.21, "rev-vdW-DF2": 1.11}, "charge_with_the_Fermi_level_at_mid_gap": {"HSE06": "+1", "screened hybrid": "+1", "r²SCAN+rVV10": "+1", "rev-vdW-DF2": "+1"}, "charges_stable_within_the_gap": {"HSE06": [1, 0], "screened hybrid": [1, 0]}, "charge_transition_levels": [{"transition": "(+1/0)", "caution": "Some of these results are doubtful; see the notes after them.", "from_the_vacuum_eV": {"HSE06": -4.22, "screened hybrid": -4.28, "r²SCAN+rVV10": -4.37, "rev-vdW-DF2": -4.4, "r²SCAN+rVV10 with spin–orbit coupling": -4.38}, "above_the_valence_band_eV": {"HSE06": 1.34, "screened hybrid": 1.56, "r²SCAN+rVV10": 1.06, "rev-vdW-DF2": 1.0, "r²SCAN+rVV10 with spin–orbit coupling": 0.78}, "below_the_conduction_band_eV": {"HSE06": 0.45, "screened hybrid": 0.72, "r²SCAN+rVV10": 0.39, "rev-vdW-DF2": 0.37, "r²SCAN+rVV10 with spin–orbit coupling": 0.38}, "notes_on_the_results": {"caution": ["A carrier spreads over the cell, so this is a shallow, band-like level whose depth is mostly set by the cell's size, above all in the screened hybrid. In r²SCAN+rVV10 it moves by +0.26 eV from Γ to the zone's boundary."]}}], "agreement_of_the_methods": "HSE06, r²SCAN+rVV10 and rev-vdW-DF2 agree on the sign of the formation energy from the elements, and span 0.19 eV, or 13% of the largest. HSE06, screened hybrid, r²SCAN+rVV10 and rev-vdW-DF2 agree on its charge at mid-gap. From the vacuum, the 4 functionals' (+1/0) levels span 0.18 eV, or 10% of HSE06's gap.", "states": [{"charge": 1, "method": "HSE06", "net_spin_μB": 0, "structure": "One In lies 2.37 Å beyond the sheet's outer plane of atoms, in line with a site of W along the normal, with 3 Se at 3.08 Å.", "Bader_charges_e": ["In +0.75"], "one_electron_levels_in_the_gap_eV": {"HSE06": [], "r²SCAN+rVV10 with spin–orbit coupling": []}, "charge_correction_eV": 0.89, "nearest_atoms": ["In 0.00 0.00 4.02", "Se 0.00 1.97 1.65", "Se 1.70 -0.99 1.65", "Se -1.70 -0.99 1.65", "W 0.00 0.00 0.04"], "next_states_found": [{"higher_by_eV": {"HSE06": 0.13}, "net_spin_μB": 0, "structure": "One In lies 2.47 Å beyond the sheet's outer plane of atoms, in a hollow, with 3 Se at 3.15 Å."}]}, {"charge": 0, "method": "HSE06", "net_spin_μB": 1, "structure": "One In lies 2.25 Å beyond the sheet's outer plane of atoms, in line with a site of W along the normal, with 3 Se at 3.01 Å.", "largest_moments_μB": ["W 0.19", "W 0.09", "W 0.09", "W 0.09", "W 0.08", "W 0.08", "W 0.08"], "Bader_charges_e": ["In +0.69"], "electrons_spread_over_the_cell": 1, "one_electron_levels_in_the_gap_eV": {"HSE06": [], "r²SCAN+rVV10 with spin–orbit coupling": []}, "nearest_atoms": ["In 0.00 0.00 3.91", "Se -1.71 -0.99 1.64", "Se 1.71 -0.99 1.64", "Se 0.00 1.98 1.64", "W 0.00 0.00 0.04"], "next_states_found": [{"higher_by_eV": {"HSE06": 0.14}, "net_spin_μB": 1, "structure": "One In lies 2.36 Å beyond the sheet's outer plane of atoms, in a hollow, with 3 Se at 3.07 Å."}]}], "lowest_neutral_shapes_of_the_search": [{"method": "r²SCAN+rVV10, roughly, in the small cell", "above_the_lowest_eV": 0.0, "net_spin_μB": 1, "structure": "One In lies 2.18 Å beyond the sheet's outer plane of atoms, in line with a site of W along the normal, with 3 Se at 2.97 Å."}, {"method": "r²SCAN+rVV10, roughly, in the small cell", "above_the_lowest_eV": 0.15, "net_spin_μB": 1, "structure": "One In lies 2.28 Å beyond the sheet's outer plane of atoms, in a hollow, with 3 Se at 3.00 (×2) and 3.07 Å."}], "run_times": ["r²SCAN+rVV10 single point in our DFT code (48 atoms): 22 s on 4 vCPUs (AMD EPYC).", "r²SCAN+rVV10 rough relaxations of the search, up to eight in turn, in our DFT code, 15 runs (49 atoms): 45 to 19,816 s each on 4 vCPUs (AMD EPYC 9755).", "relaxations with a learned potential, and not DFT (49 atoms): 5 s on one shared H100.", "r²SCAN+rVV10 single point in our DFT code, 4 runs (108 to 109 atoms): 34 to 192 s each on 16 vCPUs (AMD EPYC, AMD EPYC 9755).", "r²SCAN+rVV10 relaxation in our DFT code, 10 runs (109 atoms): 108 to 1,478 s each on 16 vCPUs (AMD EPYC 9755, Intel Xeon 6975P-C, Intel Xeon Platinum 8488C).", "HSE06 single point in our DFT code (108 atoms): 14 s on one H200.", "HSE06 relaxation in our DFT code, 4 runs (109 atoms): 13 to 29 s each on one H100.", "HSE06 search for a lower electronic state in our DFT code, 2 runs (109 atoms): 52 to 105 s each on one H100.", "r²SCAN+rVV10 search for a lower electronic state in our DFT code, 2 runs (109 atoms): 785 to 853 s each on 16 vCPUs (AMD EPYC 9755).", "screened hybrid single point in our DFT code (108 atoms): 32 s on one H200.", "screened hybrid single point with a search for a lower electronic state in our DFT code, 2 runs (109 atoms): 42 to 143 s each on one H100.", "rev-vdW-DF2 single point in our DFT code (108 atoms): 33 s on 16 vCPUs (AMD EPYC).", "rev-vdW-DF2 relaxation with a search for a lower electronic state in our DFT code, 2 runs (109 atoms): 114 to 493 s each on 16 vCPUs (AMD EPYC 9755).", "r²SCAN+rVV10 spin–orbit single point in our DFT code (108 atoms): 16 s on one H200.", "r²SCAN+rVV10 spin–orbit single point with a search for a lower electronic state in our DFT code, 2 runs (109 atoms): 20 to 83 s each on one H100."]}